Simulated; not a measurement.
{"formula": "Rb(N2)(N3)", "space_group": "Pmmn", "property": "electric field gradients and quadrupole couplings", "method": {"name": "r²SCAN+rVV10", "program": "dft", "known_error": "In our tests on 74 crystals, 83 quadrupole couplings of various elements lay typically 10% from the measured ones, and within 25% four times in five, though small ones can be far off."}, "notes": ["The gradients are for atoms at rest. Vzz is the tensor's principal value of largest size. A coupling is the size of eQVzz/h, for the isotope's tabulated quadrupole moment Q (Stone, IAEA, INDC(NDS)-0833, 2021). A site's number counts its element's sites in the structure's order.", "The remaining notes are on the crystal's structure and ground state.", "r²SCAN makes azides too stable beside N₂. So an azide can seem stable though the real one would release energy by giving off N₂.", "The gap in r²SCAN+rVV10 is typically 20 to 30% too narrow, by our tests."], "values": {"sites": {"Rb": {"Vzz_1e21_V_per_m2": 6.32, "asymmetry": 0.06, "isotope": "87Rb", "quadrupole_coupling_size_MHz": 20.4, "highest_NQR_line_MHz": 10.2}, "N1": {"Vzz_1e21_V_per_m2": -1.19, "asymmetry": 0.14, "Vzz_axis": "along b (towards a neighbouring N)", "isotope": "14N", "quadrupole_coupling_size_MHz": 0.586, "highest_NQR_line_MHz": 0.46}, "N2": {"Vzz_1e21_V_per_m2": 3.89, "asymmetry": 0.09, "Vzz_axis": "along b (towards a neighbouring N)", "isotope": "14N", "quadrupole_coupling_size_MHz": 1.92, "highest_NQR_line_MHz": 1.48}, "N3": {"Vzz_1e21_V_per_m2": -11.1, "asymmetry": 0.01, "Vzz_axis": "along b (towards a neighbouring N)", "isotope": "14N", "quadrupole_coupling_size_MHz": 5.47, "highest_NQR_line_MHz": 4.12}}}, "structure": {"origin_choice": 2, "cell": {"a": 4.479, "b": 6.219, "c": 7.998}, "sites": [["Rb", "2a", 0.25, 0.25, 0.1922], ["N", "2a", 0.25, 0.25, 0.8139], ["N", "4e", 0.25, 0.0609, 0.8144], ["N", "4e", 0.25, 0.6617, 0.4304]], "relaxed_in": "r²SCAN+rVV10", "starting_structure": "a calculated one from the Alexandria database"}, "ground_state": {"method": "r²SCAN+rVV10", "program": "dft", "energy_above_hull_meV_per_atom": 20, "magnetic_order": "none"}, "notes_on_the_results": {"notes": ["By Löwdin's projections, N1's p orbital along the axis of Vzz holds 1.11 electrons, and the two across it 1.22 each on average; N2's p orbital along the axis of Vzz holds 1.21 electrons, and the two across it 1.35 each on average; N3's p orbital along the axis of Vzz holds 1.35 electrons, and the two across it 1.00 each on average. These counts move charge from anions to cations, so they compare only between sites with like neighbours, and to about 0.03 electron. In our tests such counts followed large changes of a gradient, but not always those of about 10%.", "The remaining notes are on the crystal's structure and ground state.", "The crystal's relaxation began in space group P2_1/m with 12 atoms in the primitive cell, and ended within 0.03 Å of the higher symmetry of space group Pmmn."]}, "run_times": {"this_property": ["r²SCAN+rVV10 single point with electric field gradients (12 atoms, 180 k-points): 7 s on 16 vCPUs (Intel Xeon).", "r²SCAN+rVV10 single point (12 atoms, 180 k-points): 8 s on 16 vCPUs (Intel Xeon).", "Together these used 4.0 vCPU-minutes."]}}